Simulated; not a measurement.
{"formula": "ScNiRh", "space_group": "Imma", "property": "plasma frequency and Fermi velocity", "method": {"name": "r²SCAN", "program": "The DFT code and BoltzTraP2 26.3.1", "known_error": "In our tests on 28 metals, its plasma frequencies missed the measured ones by 13% in the median and were mostly too high, most of all in the magnets Fe and FeSn, at 1.7 and 2.6 times the measured."}, "notes": ["BoltzTraP2 interpolated the bands from 369 irreducible k-points. The sums over the Fermi surface are at 300 K, without spin–orbit coupling. The plasma frequency is Drude's, unscreened. All electrons are taken to have one mean free path λ, which isn't calculated. Correlations that make electrons heavier are left out."], "structure": {"cell": {"a": 4.804, "b": 5.233, "c": 7.05}, "sites": [["Sc", "4e", 0, 0.25, 0.6195], ["Ni", "4c", 0.25, 0.25, 0.25], ["Rh", "4a", 0, 0, 0]], "relaxed_in": "r²SCAN", "starting_structure": "a calculated one, made by putting other elements into a structure from the Materials Project or the Crystallography Open Database and relaxing it with the learned potential PET-OMat"}, "values": {"plasma_frequency_eV": 3.98, "rms_fermi_velocity_1e5_m_per_s": 2.94, "resistivity_times_mean_free_path_1e-16_ohm_m2": 10.3, "lowest_plasma_frequency_eV": 3.77, "highest_plasma_frequency_eV": 4.13, "resistivity_times_mean_free_path_along_best_axis_1e-16_ohm_m2": 8.88, "resistivity_times_mean_free_path_along_worst_axis_1e-16_ohm_m2": 12.2}, "ground_state": {"method": "r²SCAN", "program": "dft", "energy_above_hull_meV_per_atom": 72, "magnetic_order": "none"}, "notes_on_the_results": {"notes": ["The plasma frequency is 4.13 eV along a, 4.04 along b and 3.77 along c, with a root mean square of 3.98. On their own k-mesh, these sums have 1.03 states per eV and atom at the Fermi level.", "The resistivity times λ is 8.88 × 10⁻¹⁶ Ω m² along a, 10.3 along b and 12.2 along c, with a harmonic mean of 10.3."]}, "run_times": {"this_property": ["r²SCAN single point with band energies, 2 runs (6 atoms, 8×8×8 k-mesh): 14 s (bands at 140 k-points) and 21 s (bands at 320 k-points) on 4 vCPUs (AMD EPYC).", "r²SCAN single point with band energies (6 atoms, 8×8×8 k-mesh, bands at 369 k-points): 7 s on 16 vCPUs (AMD EPYC).", "BoltzTraP2, band interpolation and Boltzmann transport, 2 runs (6 atoms, 7 bands): 5 s (140 irreducible k-points) and 5 s (369 irreducible k-points) on 4 vCPUs (AMD EPYC).", "Together these used 4.9 vCPU-minutes."]}}